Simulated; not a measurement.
{"formula": "CuFe3(PO4)4", "space_group": "Pm", "property": "refractive index and optical absorption", "method": {"name": "r²SCAN+U by independent particles, moved to HSE06's gap, without excitons, local fields, phonons or spin–orbit coupling", "program": "dft", "known_error": "We have no test on magnets, and in our tests on 54 other crystals with direct gaps over 1.2 eV, it missed the refractive index measured below the gap by 3% on average."}, "notes": ["HSE06 can hold up moments and open a false gap in a compound that is really a metal, as many with one d electron or a mixed valence are.", "The onsets share the error of HSE06's gap. In our tests on 44 magnetic insulators of 3d metals, HSE06 missed the measured gap, mostly an edge of absorption, by 0.7 eV on average, and was usually too wide.", "The remaining notes are on the crystal's structure and ground state.", "r²SCAN binds monovalent Cu in oxides too weakly against divalent Cu and the metal, by about 0.1 eV for each Cu atom in our test against measurement. So it makes Cu₂O unstable against CuO and Cu, though the real one is stable.", "In our tests on oxides, the gap in r²SCAN with a U missed measured ones by 0.5 eV on average, and was about as often too wide as too narrow.", "r²SCAN+U can choose the wrong magnetic order, or give one to a crystal that really has none."], "caution": "Some of these results are doubtful; see the notes after them.", "values": {"refractive_index_at_long_wavelengths": 2.06, "electronic_permittivity": 4.25, "refractive_index_at_589_nm": 2.11, "refractive_index_at_589_nm_by_polarisation": {"along b": 1.78, "at 24° from a": 1.86, "at 27° from c": 2.59}, "birefringence_at_long_wavelengths": 0.377, "birefringence_at_589_nm": 0.813, "abbe_number": null, "onset_of_direct_absorption_at_1_per_μm_eV": 1.63, "onset_above_band_gap_eV": 0.19, "onset_of_direct_absorption_at_10_per_μm_eV": 1.65, "direct_absorption_at_589_nm_per_μm": 2.2, "efficiency_of_an_ideal_solar_cell_0.5_μm_thick_by_direct_absorption_percent": 25.3}, "structure": {"cell": {"a": 4.85, "b": 5.869, "c": 9.883, "beta": 92.54}, "sites": [["Cu", "1a", -0.0053, 0, 0.0025], ["Fe", "1a", 0.3215, 0, 0.5288], ["Fe", "1b", 0.4121, 0.5, 0.0936], ["Fe", "1b", 0.8241, 0.5, 0.5793], ["P", "1a", 0.4637, 0, 0.2045], ["P", "1a", 0.789, 0, 0.7062], ["P", "1b", 0.2559, 0.5, 0.4024], ["P", "1b", 0.9319, 0.5, 0.9061], ["O", "1a", 0.0951, 0, 0.6848], ["O", "1a", 0.1461, 0, 0.1725], ["O", "1a", 0.4927, 0, 0.3591], ["O", "1a", 0.7423, 0, 0.8587], ["O", "1b", 0.1835, 0.5, 0.2526], ["O", "1b", 0.5665, 0.5, 0.4281], ["O", "1b", 0.6283, 0.5, 0.9284], ["O", "1b", 0.9983, 0.5, 0.7576], ["O", "2c", 0.0958, 0.3032, 0.982], ["O", "2c", 0.1169, 0.2975, 0.4783], ["O", "2c", 0.5936, 0.2128, 0.1442], ["O", "2c", 0.632, 0.2015, 0.6338]], "relaxed_in": "r²SCAN+U (U = 2.5 eV on Fe)", "starting_structure": "a calculated one from the Alexandria database"}, "ground_state": {"method": "r²SCAN+U", "program": "dft", "energy_above_hull_meV_per_atom": 33, "magnetic_order": "antiferromagnetic"}, "notes_on_the_results": {"notes": ["Every transition is moved up by 1.07 eV, which makes the least direct gap 1.63 eV, as in HSE06. The band gap in HSE06 is 1.43 eV, and without phonons nothing is absorbed between the two.", "The transition across r²SCAN+U's least direct gap is weak: its Kane energy 2|p|²/m is 0.16 eV, as a mean over polarisations. No transition at that point up to 3.0 eV higher has a mean Kane energy of 1 eV. But absorption is strong just above that gap, so the transition across the least direct gap doesn't describe the edge.", "Some polarisation reaches 1 per μm at 1.63 eV, and at 2.42 eV all of them do, a spread of 0.80 eV. The first polarisation lies along b and the last at 22° from a, 90° apart.", "Up to 9 eV, the mean ε₂, smoothed, has peaks of 2.3 at 1.7 eV, 2.9 at 2.7 eV, 2.8 at 4.4 eV and 2.3 at 5.6 eV.", "Light of 589 nm lies above the direct gap, so the index there is the real part of a complex one, which we haven't tested and which can change fast with the wavelength. The mean index rises by 0.3853 from 656 to 486 nm, for an Abbe number of 2.9, which doesn't count, since the crystal absorbs at or near those wavelengths.", "Sunlight (AM1.5G) offers 31.4 mA/cm² above the band gap of 1.43 eV, of which a film 500 nm thick on a mirror, with no reflection at its front, absorbs 24.3 by direct transitions. With only the radiative loss of a perfect absorber with that gap, a film's efficiency would be 25.3%. That is as uncertain as the absorption near the edge.", "The shift exceeds the gap that it corrects, so the strength of the absorption near the edge is uncertain. Where that absorption is strong, the index is uncertain too, even at long wavelengths. In a magnet one shift for all transitions is crude, and those within an ion's own shell, which colour many such crystals, are missing."]}, "run_times": {"this_property": ["HSE06 single point with band energies (48 atoms, 18 k-points, bands at 6 k-points, spin-polarised): 2.7 min on 32 vCPUs (AMD EPYC).", "r²SCAN+U single point with independent-particle optics, 2 runs (48 atoms, 84 k-points, spin-polarised): 4.8 min (1 k-point for the optics, 89 empty bands) and 84 min (158 empty bands) on 16 vCPUs (AMD EPYC).", "Together these used 25 vCPU-hours."]}}